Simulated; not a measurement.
{"formula": "Nd2ScCrO6", "space_group": "P2_1/c", "property": "electric field gradients and quadrupole couplings", "method": {"name": "r²SCAN+U (U = 1 eV on Cr)", "program": "our DFT code", "known_error": "In our tests on 74 crystals, none a known magnet or with a U, 83 quadrupole couplings lay typically 10% from the measured ones, but small ones can be far off, and in four salts with nearly degenerate d orbitals Fe's Mössbauer splittings were mostly 1.6 to 3 times too large."}, "notes": ["The gradients are for atoms at rest. Vzz is the tensor's principal value of largest size. A coupling is the size of eQVzz/h, for the isotope's tabulated quadrupole moment Q (Stone, IAEA, INDC(NDS)-0833, 2021). A site's number counts its element's sites in the structure's order.", "The gradients are those of the magnetic state, whose order, uneven filling of the orbitals or slight distortion can give a site a gradient or an asymmetry that the structure's symmetry forbids. Where it makes a site's atoms differ, the largest is given. An NQR line leaves out the hyperfine field of that order, which would split it.", "Any hyperfine field from the 4f moments of Nd is left out.", "The remaining notes are on the crystal's structure and ground state.", "Nd is calculated as trivalent, with its 4f electrons held in the core, so their moment and levels are left out. Its PAW file is pslibrary's, regenerated with an added f projector that was set by agreement with VASP.", "In our tests on oxides, the gap in r²SCAN with a U missed measured ones by 0.5 eV on average, and was about as often too wide as too narrow.", "r²SCAN+U can choose the wrong magnetic order, or give one to a crystal that really has none."], "structure": {"cell": {"a": 5.5, "b": 5.669, "c": 9.575, "beta": 124.8}, "sites": [["Nd", "4e", 0.2638, 0.0528, 0.7502], ["Sc", "2a", 0, 0, 0], ["Cr", "2d", 0.5, 0, 0.5], ["O", "4e", 0.1622, 0.0287, 0.2559], ["O", "4e", 0.2594, 0.7005, 0.0493], ["O", "4e", 0.352, 0.2104, 0.0502]], "relaxed_in": "r²SCAN+U (U = 1 eV on Cr)", "starting_structure": "a calculated one from the Alexandria database"}, "values": {"sites": {"Nd": {"Vzz_1e21_V_per_m2": null}, "Sc": {"Vzz_1e21_V_per_m2": -0.44, "asymmetry": 0.76, "Vzz_axis": "at 41° to its shortest bond (to O)", "isotope": "45Sc", "quadrupole_coupling_size_MHz": 2.35, "highest_NQR_line_MHz": 0.473}, "Cr": {"Vzz_1e21_V_per_m2": 0.66, "asymmetry": 0.42, "isotope": "53Cr", "quadrupole_coupling_size_MHz": 2.4, "highest_NQR_line_MHz": 1.24}, "O1": {"Vzz_1e21_V_per_m2": 2.43, "asymmetry": 0.66, "isotope": "17O", "quadrupole_coupling_size_MHz": 1.51, "highest_NQR_line_MHz": 0.421}, "O2": {"Vzz_1e21_V_per_m2": -2.5, "asymmetry": 0.65, "isotope": "17O", "quadrupole_coupling_size_MHz": 1.54, "highest_NQR_line_MHz": 0.433}, "O3": {"Vzz_1e21_V_per_m2": -2.8, "asymmetry": 0.62, "isotope": "17O", "quadrupole_coupling_size_MHz": 1.73, "highest_NQR_line_MHz": 0.488}}}, "ground_state": {"method": "r²SCAN+U", "program": "our DFT code", "energy_above_hull_meV_per_atom": 5, "magnetic_order_without_4f_moments": "antiferromagnetic"}, "notes_on_the_results": {"notes": ["In 10²¹ V/m², Vzz comes out as −12.1 (asymmetry 0.07) at Nd. That isn't given as a value, since the 4f electrons are frozen as a round shell, which leaves out their own gradient."]}, "run_times": {"this_property": ["Our DFT code, r²SCAN+U single point with electric field gradients (20 atoms, 150 k-points, spin-polarised): 60 s on 16 vCPUs (Intel Xeon)."]}}